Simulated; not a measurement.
{"formula": "Bi(SO4)F", "space_group": "C2/m", "property": "lattice thermal conductivity", "of": {"temperature_K": 300}, "method": {"name": "the phonons' Boltzmann equation by relaxation times, with three-phonon and isotope scattering, and wave-like tunnelling between branches, on forces from r²SCAN", "program": "The DFT code and phono3py 4.13, with our own scripts for the force constants", "known_error": "In our tests near 300 K, some in PBEsol, crystals that were too anharmonic for this method or had imaginary modes came out at 0.3 to 4 times the measured value."}, "notes": ["The crystal is taken as perfectly ordered, and any mixing of its elements on one kind of site, as in a solid solution, would usually lower the conductivity, and greatly if their masses differ widely.", "An element's sites are numbered in the order in which the structure lists them.", "Wavevectors q are in the reciprocal axes of the conventional cell.", "The vibrations are calculated without spin–orbit coupling, which can shift them with such heavy atoms.", "The remaining notes are on the crystal's structure and ground state.", "With spin–orbit coupling a gap in r²SCAN is usually too narrow, so it needn't be nearer the real one than the gap without."], "caution": "Some of these results are doubtful; see the notes after them.", "structure": {"cell": {"a": 9.209, "b": 7.071, "c": 6.586, "beta": 106.52}, "sites": [["Bi", "4i", 0.2072, 0, 0.1424], ["S", "4i", 0.3479, 0, 0.7253], ["O", "4i", 0.2408, 0, 0.5124], ["O", "4i", 0.4957, 0, 0.2784], ["O", "8j", 0.1849, 0.3339, 0.1517], ["F", "4i", 0.0233, 0, 0.8226]], "relaxed_in": "r²SCAN", "starting_structure": "a calculated one from the Alexandria database"}, "values": {"conductivity_W_per_m_K": null}, "ground_state": {"method": "r²SCAN", "program": "dft", "energy_above_hull_meV_per_atom": 12, "magnetic_order": "none"}, "notes_on_the_results": {"notes": ["The conductivity isn't settled, since the fitted force constants give imaginary phonons, among them one of 18i cm⁻¹ at q = (2/5, 0, 1/3) (in the Brillouin zone of C2/m), moving the atoms mostly along b, with 46% of its kinetic energy on O (24% on O2 and 21% on O3), 31% on Bi and 18% on F, so the crystal may be unstable at 0 K in this method, though the error from the fit or the k-points can be as large in a soft mode.", "With the imaginary modes simply left out, phono3py gives 0.91 W/(m K) at 300 K, as a mean over directions, with principal values from 0.83 to 0.96. That is by relaxation times and tunnelling, and without four-phonon scattering. It may be far off, and counts as no value. In our test in DFT, five real crystals with modes of up to 110i cm⁻¹ came out at 0.3 to 1.9 times their measured conductivities.", "A separate calculation of its harmonic spectrum, by frozen waves, found no imaginary mode at its own wavevectors.", "The remaining notes are on the crystal's structure and ground state.", "Another structure of this formula, one built by analogy with a form of YSO₄F, in space group Pnma, lies 9 meV per atom below the crystal.", "Without spin–orbit coupling, a wide gap in r²SCAN of an oxide of Bi is typically within about 10% of the measured edge of absorption."]}, "run_times": {"this_property": ["Drawing of randomly displaced supercells: 2 s on 4 vCPUs (AMD EPYC).", "r²SCAN single point, 74 runs: from 7 s (56 atoms, 2×2×2 k-mesh) to 19 s (70 atoms, 9 k-points) on 16 vCPUs (AMD EPYC), summing to 12 min.", "r²SCAN single point, 30 runs: from 12 s (42 atoms, 4 k-points) to 22 s (70 atoms, 3 k-points) on 4 vCPUs (AMD EPYC), summing to 8.6 min.", "r²SCAN DFPT permittivity and Born charges with their ground state (14 atoms, 48 k-points, further k-points of its own for the field's response): 20 s on 16 vCPUs (AMD EPYC).", "phono3py, harmonic phonons, after a fit of force constants to given forces (14 atoms, 630 q-points): 59 s on 16 vCPUs (AMD EPYC).", "phono3py, phonon Boltzmann transport by relaxation times with three-phonon scattering, after a fit of force constants to given forces (14 atoms, 630 q-points): 4.4 min on 16 vCPUs (AMD EPYC).", "Together these used 5.4 vCPU-hours."]}}